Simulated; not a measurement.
{"material": "amorphous SiO₂/largely crystalline HfO₂ with an oxide layer of 50% B and 50% Bi", "family": "dipole layers between amorphous silica and largely crystalline hafnia", "design": {"dopant": "Bi", "codopant": "B", "share": 50}, "added_cations_1e14_per_cm2": {"B": 3.63, "Bi": 3.63}, "method": "Learned potentials made this structure. NEP89 quenched the two films, and PET-MAD relaxed them, and then, with every mass set to 25 u, melted the middle of the stack at 5000 K, held it at 3200 K for 4.5 ps, cooled it to 1400 K in 9 ps and then to 100 K, and relaxed it. r²SCAN at 500 eV (PAW, Γ point, dipole correction) then relaxed it for up to 12 steps, towards 0.12 eV/Å. Atoms tagged 0 stayed where the potentials put them, and those tagged 2 moved as one body. The undoped stacks' and crystalline oxides' values were calculated beforehand in the DFT code, with the same PAW files. A threshold shift is the vacuum step of a blank, which is the same stack with a layer of HfO₂, less this stack's.", "check_against_measurements": "This method missed its check: for six elements, differences between mean shifts were 0.32 V off, where 0.25 was allowed and predicting no change gives 0.44. That supports a large change's direction, and not its size. The other quantities are unchecked. No measured shift was compared for B. No measured shift was compared for Bi.", "limits": "There is no silicon channel, gate metal or fixed charge, and the layer was put at the interface by hand. The potentials have no explicit long-range electrostatics. PET-MAD's energies favour large dipoles more than r²SCAN's do, so it probably exaggerates differences between layers. The slab's free faces can set its gap. The melt's height is fixed by an assumed volume for each oxide, which the added thickness mostly repeats.", "note": "This is one small glass. Its step scatters from glass to glass by 0.6 to 1.2 V, depending on the layer, so only the mean of many is a prediction. A state's shares are as the DFT code divides it among the atoms, and another division would give other shares.", "zero_of_the_shifts": "The blank only adds HfO₂ to HfO₂, which should shift nothing, yet its vacuum step lies 0.26 ± 0.05 V from that of the stack with no layer, for an unknown cause. So the zero of these shifts is unsure by about that much, and those from the blank were mostly more negative than the measured ones.", "threshold_shift_of_all_cells_V": {"mean": -0.601, "standard_error": 0.066, "cells": 128, "mean_from_the_stack_with_no_layer": -0.336}, "r2SCAN": {"vacuum_step_hafnia_less_silica_eV": 0.318, "slab_gap_eV": 2.859, "highest_filled_state_shares": {"O": 0.95, "Si": 0.0, "Hf": 0.05, "B": 0.0, "Bi": 0.0}, "lowest_empty_state_shares": {"O": 0.44, "Si": 0.02, "Hf": 0.01, "B": 0.02, "Bi": 0.51}, "threshold_shift_V": -1.91, "largest_force_left_eV_per_angstrom": 0.702, "dopants": {"B": {"effective_coordination_number": 2.97, "oxygen_bond_angstrom": 1.37, "share_of_its_oxygens_on_Si": 0.17, "share_of_its_oxygens_on_Hf": 0.58}, "Bi": {"effective_coordination_number": 2.91, "oxygen_bond_angstrom": 2.14, "share_of_its_oxygens_on_Si": 0.0, "share_of_its_oxygens_on_Hf": 0.73}}, "Si_O_Si_bridges": 46, "oxygens_on_one_Si": 4, "O_O_bonds": 0}, "structure_from_the_learned_potentials": {"cell_angstrom": [10.5, 10.5, 29.0], "elements": "O O O Si O Si O Si O O O Si Si O Si O Si O O Si O O O Si Si O O O Si Si O Si O Si O Si O Si O Si O O Si O Si O O O O Si O O O O O O O O O O Si O Si O Si O O O O O Si O O O O O Hf O Hf Hf Hf Hf O O O O Hf O O Hf O O Hf O O Hf O O Hf O O O Hf O O O O Hf O Hf Hf O O O Hf O Hf O Hf O Hf O O Hf O O O O O O O O O O Hf Hf O Hf O Hf O O Hf O O B Bi Bi B Bi B O O O O O O O B Bi O O O O", "tags": "00010110010111000001011011011100011010101001101101001010110000110101000111112111221121212222221222112111212122122211121211122221211211212212211211111111111111111111", "positions_angstrom": [[5.747, 2.725, 7.572], [1.735, 3.892, 5.604], [0.318, 4.396, 7.75], [6.26, 3.006, 9.065], [6.294, 5.914, 7.432], [4.779, 3.789, 11.633], [1.657, 3.804, 9.9], [0.259, 4.372, 6.123], [9.318, 0.576, 5.342], [8.604, 5.693, 12.1], [5.131, 6.697, 5.336], [10.199, 8.42, 11.384], [0.846, 4.974, 9.133], [1.274, 1.773, 11.582], [8.843, 1.992, 6.002], [10.344, 5.91, 5.72], [7.461, 5.685, 8.534], [9.013, 8.357, 5.982], [1.593, 8.544, 7.706], [6.007, 0.2, 10.587], [6.5, 4.325, 5.381], [6.398, 1.466, 9.647], [10.499, 9.882, 12.068], [5.953, 2.95, 5.983], [1.704, 7.897, 9.155], [8.606, 8.194, 11.276], [3.918, 0.04, 8.569], [10.117, 5.408, 10.096], [10.184, 5.587, 11.714], [4.311, 8.99, 8.894], [9.634, 3.344, 5.512], [9.035, 6.769, 6.184], [1.346, 0.962, 8.374], [1.685, 3.342, 11.452], [5.7, 2.709, 12.416], [6.416, 5.857, 5.803], [0.447, 8.473, 9.958], [2.049, 9.017, 6.223], [9.39, 1.785, 12.535], [10.226, 0.905, 8.405], [7.168, 6.446, 9.924], [4.352, 7.884, 7.675], [3.193, 3.701, 6.332], [1.782, 6.296, 9.017], [7.674, 6.861, 11.407], [0.735, 9.336, 5.366], [3.105, 8.426, 9.861], [6.371, 7.263, 12.279], [9.304, 1.963, 7.571], [5.94, 1.154, 12.806], [8.743, 6.346, 7.756], [9.842, 10.011, 7.678], [0.332, 7.063, 12.08], [4.4, 3.028, 5.419], [7.052, 0.357, 11.844], [3.531, 5.275, 6.813], [5.151, 3.697, 10.044], [3.211, 3.498, 11.959], [7.236, 1.981, 5.667], [2.794, 10.474, 6.331], [9.833, 9.723, 6.078], [7.792, 6.409, 5.228], [10.325, 0.974, 11.536], [6.041, 0.976, 14.354], [3.943, 6.858, 6.439], [9.816, 0.936, 9.984], [7.516, 4.09, 8.851], [0.67, 0.802, 14.636], [2.828, 7.73, 5.626], [3.059, 2.506, 7.454], [2.815, 0.906, 7.684], [4.723, 0.366, 11.778], [0.759, 10.118, 19.332], [0.767, 2.0, 17.683], [8.189, 3.71, 14.686], [9.826, 5.11, 19.066], [0.492, 5.624, 23.341], [5.161, 5.256, 12.156], [9.664, 2.439, 14.417], [9.259, 9.193, 18.579], [2.243, 8.289, 22.236], [7.491, 5.625, 23.341], [0.126, 7.926, 14.846], [8.113, 6.009, 15.134], [7.492, 6.877, 21.758], [5.514, 8.117, 20.094], [9.241, 8.288, 22.239], [5.797, 0.522, 19.795], [7.49, 4.153, 21.953], [5.738, 3.038, 22.243], [0.49, 9.404, 21.954], [9.24, 4.477, 23.768], [7.493, 0.373, 23.347], [7.489, 1.627, 21.766], [4.173, 9.337, 14.444], [0.491, 0.372, 23.348], [5.746, 9.726, 23.769], [2.241, 4.475, 23.771], [9.981, 9.76, 15.207], [2.182, 2.47, 20.112], [7.494, 9.406, 21.95], [5.207, 5.573, 18.607], [7.37, 1.786, 19.54], [7.914, 9.204, 15.237], [5.736, 1.669, 23.72], [4.135, 2.833, 17.841], [2.24, 6.917, 23.709], [0.674, 6.481, 19.732], [5.741, 6.92, 23.711], [3.99, 5.625, 23.339], [6.929, 0.42, 16.108], [3.988, 4.152, 21.951], [9.239, 9.724, 23.772], [9.243, 1.667, 23.72], [2.047, 9.106, 18.157], [9.514, 8.006, 20.075], [3.933, 6.687, 19.63], [2.239, 1.665, 23.722], [5.818, 3.914, 17.869], [5.739, 4.479, 23.765], [0.434, 1.529, 19.554], [5.695, 3.032, 20.024], [0.011, 9.68, 17.036], [2.239, 3.035, 22.246], [0.491, 6.876, 21.756], [3.992, 6.878, 21.756], [2.244, 9.723, 23.766], [5.069, 9.948, 16.498], [9.244, 6.918, 23.713], [2.673, 9.79, 16.266], [2.211, 8.042, 20.085], [0.491, 1.625, 21.764], [0.893, 7.375, 17.896], [3.475, 0.022, 18.835], [9.239, 3.037, 22.245], [4.011, 1.821, 19.571], [3.988, 1.626, 21.764], [5.744, 8.289, 22.237], [8.93, 0.56, 19.314], [3.993, 0.372, 23.347], [3.996, 9.405, 21.953], [7.224, 9.506, 17.833], [5.284, 9.445, 18.676], [0.491, 4.152, 21.954], [3.842, 8.017, 18.067], [3.922, 9.697, 15.76], [7.015, 7.516, 16.216], [10.32, 6.375, 16.202], [7.545, 4.735, 15.288], [1.965, 2.025, 16.03], [8.987, 4.093, 19.232], [2.338, 5.469, 19.66], [5.67, 9.305, 9.788], [6.74, 1.791, 17.553], [8.762, 1.06, 15.537], [8.798, 7.45, 17.293], [9.328, 2.971, 20.069], [6.428, 4.597, 16.062], [5.151, 6.615, 12.294], [3.202, 9.184, 12.678], [0.67, 3.459, 15.173], [7.788, 3.85, 18.645], [3.986, 7.29, 12.431], [0.609, 4.345, 12.254]]}, "structure_after_r2SCAN": {"cell_angstrom": [10.5, 10.5, 29.0], "elements": "O O O Si O Si O Si O O O Si Si O Si O Si O O Si O O O Si Si O O O Si Si O Si O Si O Si O Si O Si O O Si O Si O O O O Si O O O O O O O O O O Si O Si O Si O O O O O Si O O O O O Hf O Hf Hf Hf Hf O O O O Hf O O Hf O O Hf O O Hf O O Hf O O O Hf O O O O Hf O Hf Hf O O O Hf O Hf O Hf O Hf O O Hf O O O O O O O O O O Hf Hf O Hf O Hf O O Hf O O B Bi Bi B Bi B O O O O O O O B Bi O O O O", "tags": "00010110010111000001011011011100011010101001101101001010110000110101000111112111221121212222221222112111212122122211121211122221211211212212211211111111111111111111", "positions_angstrom": [[5.747, 2.725, 7.572], [1.735, 3.892, 5.604], [0.318, 4.396, 7.75], [6.274, 2.989, 9.062], [6.294, 5.914, 7.432], [4.877, 3.735, 11.63], [1.773, 3.843, 9.849], [0.259, 4.372, 6.123], [9.318, 0.576, 5.342], [8.608, 5.618, 12.035], [5.131, 6.697, 5.336], [10.263, 8.367, 11.418], [0.898, 4.98, 9.115], [1.408, 1.723, 11.388], [8.843, 1.992, 6.002], [10.344, 5.91, 5.72], [7.461, 5.685, 8.534], [9.013, 8.357, 5.982], [1.593, 8.544, 7.706], [6.117, 0.162, 10.553], [6.5, 4.325, 5.381], [6.42, 1.445, 9.581], [10.624, 9.841, 12.064], [5.953, 2.95, 5.983], [1.738, 7.904, 9.163], [8.667, 8.155, 11.304], [3.918, 0.04, 8.569], [10.164, 5.356, 10.081], [10.198, 5.507, 11.703], [4.328, 8.994, 8.908], [9.634, 3.344, 5.512], [9.035, 6.769, 6.184], [1.346, 0.962, 8.374], [1.796, 3.297, 11.37], [5.851, 2.682, 12.367], [6.416, 5.857, 5.803], [0.465, 8.423, 9.968], [2.049, 9.017, 6.223], [9.657, 1.767, 12.58], [10.226, 0.905, 8.405], [7.19, 6.462, 9.909], [4.352, 7.884, 7.675], [3.193, 3.701, 6.332], [1.808, 6.306, 8.967], [7.706, 6.842, 11.403], [0.735, 9.336, 5.366], [3.129, 8.424, 9.866], [6.394, 7.237, 12.256], [9.304, 1.963, 7.571], [6.279, 1.145, 12.71], [8.743, 6.346, 7.756], [9.842, 10.011, 7.678], [0.353, 6.971, 12.081], [4.4, 3.028, 5.419], [7.326, 0.375, 11.658], [3.531, 5.275, 6.813], [5.164, 3.676, 10.025], [3.298, 3.463, 11.94], [7.236, 1.981, 5.667], [2.794, 10.474, 6.331], [9.833, 9.723, 6.078], [7.792, 6.409, 5.228], [10.451, 0.929, 11.497], [6.631, 1.044, 14.242], [3.943, 6.858, 6.439], [9.836, 0.9, 9.978], [7.516, 4.09, 8.851], [1.5, 1.012, 14.283], [2.828, 7.73, 5.626], [3.059, 2.506, 7.454], [2.815, 0.906, 7.684], [4.996, 0.322, 11.832], [1.634, 10.39, 19.051], [1.72, 2.232, 17.375], [9.077, 3.971, 14.533], [10.735, 5.377, 18.622], [1.385, 5.886, 23.022], [5.303, 5.175, 12.173], [10.468, 2.645, 14.253], [10.185, 9.503, 18.29], [3.136, 8.55, 21.917], [8.384, 5.887, 23.022], [1.404, 8.286, 14.524], [9.05, 6.295, 14.822], [8.386, 7.139, 21.438], [6.417, 8.355, 19.786], [10.134, 8.55, 21.92], [6.703, 0.804, 19.495], [8.383, 4.415, 21.634], [6.632, 3.299, 21.924], [1.384, 9.665, 21.634], [10.133, 4.739, 23.449], [8.386, 0.634, 23.028], [8.382, 1.888, 21.446], [5.094, 8.915, 14.438], [1.385, 0.633, 23.028], [6.639, 9.987, 23.45], [3.135, 4.737, 23.452], [10.863, 10.006, 14.941], [3.076, 2.74, 19.795], [8.387, 9.668, 21.631], [6.084, 5.851, 18.278], [8.26, 2.084, 19.252], [8.817, 9.446, 14.887], [6.63, 1.931, 23.4], [4.967, 3.094, 17.497], [3.133, 7.179, 23.39], [1.573, 6.72, 19.427], [6.634, 7.182, 23.392], [4.883, 5.886, 23.02], [7.799, 0.646, 15.873], [4.881, 4.413, 21.632], [10.132, 9.985, 23.452], [10.136, 1.929, 23.4], [2.949, 9.385, 17.869], [10.413, 8.26, 19.727], [4.818, 6.947, 19.327], [3.132, 1.927, 23.403], [6.662, 4.178, 17.566], [6.632, 4.741, 23.446], [1.331, 1.807, 19.259], [6.567, 3.316, 19.672], [0.975, 9.92, 16.747], [3.132, 3.296, 21.927], [1.384, 7.138, 21.437], [4.885, 7.139, 21.437], [3.137, 9.984, 23.447], [6.025, 10.026, 16.272], [10.137, 7.18, 23.394], [3.615, 10.012, 15.924], [3.091, 8.3, 19.754], [1.384, 1.886, 21.445], [1.89, 7.572, 17.556], [4.376, 0.288, 18.511], [10.132, 3.298, 21.926], [4.892, 2.086, 19.255], [4.882, 1.887, 21.445], [6.637, 8.55, 21.918], [9.831, 0.88, 18.992], [4.887, 0.634, 23.028], [4.889, 9.666, 21.634], [8.158, 9.777, 17.544], [6.197, 9.707, 18.416], [1.384, 4.413, 21.635], [4.733, 8.281, 17.767], [4.891, 9.667, 15.593], [7.937, 7.777, 15.931], [11.334, 6.676, 15.897], [8.446, 5.051, 15.05], [2.907, 2.294, 15.736], [9.89, 4.367, 18.856], [3.231, 5.718, 19.378], [5.729, 9.298, 9.72], [7.562, 2.048, 17.253], [9.669, 1.298, 15.47], [9.814, 7.81, 16.881], [10.242, 3.284, 19.729], [7.311, 4.964, 15.796], [5.206, 6.527, 12.319], [3.434, 8.984, 13.174], [1.553, 3.665, 14.913], [8.674, 4.11, 18.302], [3.998, 7.116, 12.477], [0.645, 4.231, 12.197]]}, "run_times": ["melt and quench of 2 cells with the learned potential PET-MAD, 64 runs (164 atoms): 2,165 to 8,249 s each on 4 vCPUs (AMD EPYC, Intel Xeon).", "r²SCAN relaxation, 128 runs (164 atoms): 113 to 926 s each on 16 vCPUs (AMD EPYC, Intel Xeon).", "HSE06 single point, 4 runs (164 atoms): 850 to 1,168 s each on 16 vCPUs (Intel Xeon)."]}